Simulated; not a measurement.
{"formula": "Ba2BiAs2", "space_group": "Immm", "property": "relaxed structure and formation energy", "method": {"name": "r²SCAN+rVV10", "program": "dft"}, "notes": ["A learned potential took the relaxation's first steps, and DFT finished it. No distortion of lower symmetry was looked for, except any that an order of spins or orbitals brings, so the crystal may be unstable against one.", "The values with spin–orbit coupling rest on a further run, with no atom moved. All the others leave it out.", "The hull is built from a list of measured and predicted phases of these elements, in the same method. Most of those were relaxed by a learned potential and then loosely by DFT, which in a few left the potential's cell as it was.", "Without spin–orbit coupling, which lowers free atoms of Tl, Pb, Bi and Po, the cohesive energy is too high.", "The states at the Fermi level are averaged over about 0.1 eV.", "The formation energy is relative to bcc Ba, rhombohedral Bi and grey As.", "Our list of phases has no other structure of this formula, so none was compared."], "values": {"formation_energy_eV_per_atom": -1.067, "energy_above_hull_meV_per_atom": 27, "cohesive_energy_eV_per_atom": 3.69, "band_gap_eV": 0.0, "states_at_fermi_level_per_eV_per_atom": 0.36, "unenhanced_sommerfeld_coefficient_mJ_per_K2_per_mol_of_atoms": 0.85, "density_g_per_cm3": 6.69, "volume_Å3_per_atom": 31.44, "magnetic_order": "none", "formation_energy_with_spin_orbit_eV_per_atom": -1.073, "band_gap_with_spin_orbit_eV": 0.0, "states_at_fermi_level_with_spin_orbit_per_eV_per_atom": 0.38, "dimensions_of_bonding": 3, "is_polar": false, "nearest_neighbours_Å": {"As–As": 2.64, "Bi–As": 3.17, "Ba–As": 3.4}, "neighbours": {"Ba": "6 As (4 at 3.40 and 2 at 3.49 Å) and 4 Bi (2 at 3.64 and 2 at 4.02 Å)", "Bi": "4 As at 3.17 Å and 8 Ba (4 at 3.64 and 4 at 4.02 Å)", "As": "1 As at 2.64 Å, 2 Bi at 3.17 Å and 6 Ba (4 at 3.40 and 2 at 3.49 Å)"}, "lowest_mixture_of_other_formulas": [{"formula": "Ba3As4", "space_group": "Fdd2", "share_of_atoms": 0.7, "formation_energy_eV_per_atom": -1.213, "structure_is_by_analogy": true}, {"formula": "BaBi2", "space_group": "P2_1/m", "share_of_atoms": 0.3, "formation_energy_eV_per_atom": -0.817, "structure_is_by_analogy": true}], "energy_above_that_mixture_meV_per_atom": 27}, "structure": {"cell": {"a": 4.712, "b": 6.89, "c": 9.685}, "sites": [["Ba", "4i", 0, 0, 0.286], ["Bi", "2b", 0, 0.5, 0.5], ["As", "4g", 0, 0.3082, 0]], "relaxed_in": "r²SCAN+rVV10", "before_relaxation": {"source": "a guess, made by putting other elements into another crystal's structure, and relaxing or resizing it with learned potentials", "space_group": "Immm", "cell": {"a": 4.759, "b": 6.987, "c": 9.666}, "sites": [["Ba", "4i", 0, 0, 0.2862], ["Bi", "2b", 0, 0.5, 0.5], ["As", "4g", 0, 0.315, 0]]}}, "notes_on_the_results": {"notes": ["Through its 6 As, Ba shares a face with 1 Ba, edges with 9 Ba and 4 Bi, and corners with 8 Ba (Ba–As–Ba 136°) and 4 Bi. Through its 4 As, Bi shares edges with 8 Ba and 2 Bi, and corners with 8 Ba.", "The relaxed crystal is itself among the listed phases, one built by analogy with a form of Ba₂BiSb₂.", "No lower state came from starting with parallel or opposed spins."], "on_the_method": {"known_error": "On compounds with a large volume per atom in our tests, it missed measured formation enthalpies by 0.06 eV per atom and volumes by 1.7% on average. Its competing phases and elements may have used any of our builds. Put on one zero, their energies agreed within 0.13 meV per atom in nine of ten, but about one magnetic run in fifty ended in another state."}}, "run_times": {"relaxation_and_ground_state": ["The learned potential PET-MAD, first guess at the structure, which DFT may not use (5 atoms): 10 s on 4 vCPUs (AMD EPYC).", "r²SCAN+rVV10 single point, 6 runs (5 atoms): from 8 s (72 k-points, spin-polarised) to 15 s (576 k-points) on 4 vCPUs (AMD EPYC), summing to 67 s.", "r²SCAN+rVV10 single point, 4 runs (10 atoms, spin-polarised, light settings): from 7 s to 9 s (both of those: 120 k-points) on 16 vCPUs (AMD EPYC), summing to 32 s.", "r²SCAN+rVV10 relaxation (5 atoms, 256 k-points, 6 steps): 9 s on 16 vCPUs (AMD EPYC).", "r²SCAN+rVV10 single point with band energies (5 atoms, 288 k-points, bands at 244 k-points): 9 s on 16 vCPUs (AMD EPYC).", "r²SCAN+rVV10 single point with density of states (5 atoms, 135 k-points, 1,080-point k-mesh for the density of states): 20 s on 4 vCPUs (AMD EPYC).", "r²SCAN+rVV10+SOC single point with density of states (5 atoms, 135 k-points, 1,080-point k-mesh for the density of states): 19 s on 16 vCPUs (AMD EPYC).", "Together these used 25 vCPU-minutes."]}}